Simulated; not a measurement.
{"formula": "KSnBr3", "space_group": "Cmcm", "property": "orbital make-up of the electronic states", "method": {"name": "r²SCAN+rVV10, with Löwdin's projections of the states", "program": "our DFT code", "known_error": "In our tests on 61 crystals, our DFT code and VASP agreed within 0.05 eV on a centre and 1 point on a share nine times in ten, but another choice of orbitals often changes a share by 10 to 60% of itself, and typically moves a centre by 0.1 eV, or by 0.3 for an early metal's d and 0.7 for a metal's p."}, "notes": ["Our DFT code projects the states on free atoms' orbitals, made orthogonal by Löwdin's method, and our own script averages over energy, so counts and shares are approximate.", "A shell's centre is the mean energy of the middle 80% of its filled states, over all its element's atoms, and its marks are the means around their 10% and 90% points. Its count includes its share of the bonds, so a formally empty shell has one too.", "Energies are from the valence-band top, and states are counted down to −17 eV. A shell may have gaps between its marks, so its centre is a mean and needn't be a level. Weight in a distant band can pull a mark far out, and the centre too.", "The shares of the highest filled and the lowest empty state are means over any states that are degenerate with them. Those within 0.3 eV can differ, since a flatter band nearby can outweigh that state.", "The rest of the states lies in shells that aren't named, such as most elements' outer s, or in no orbital, as between the atoms. Most metals' empty p shells aren't projected on, so their neighbours' counts and shares take in part of that weight.", "These states are calculated without spin–orbit coupling, which would split Br 4p and Sn 5p.", "The remaining notes are on the crystal's structure and ground state.", "The gap of a halide in r²SCAN+rVV10 is typically 25 to 35% too narrow, by our tests.", "With spin–orbit coupling a gap in r²SCAN+rVV10 is usually too narrow, so it needn't be nearer the real one than the gap without."], "caution": "The crystal's structure or ground state is in some doubt; see the notes after the results.", "structure": {"cell": {"a": 4.316, "b": 13.951, "c": 10.934}, "sites": [["K", "4c", 0, 0.2495, 0.25], ["Sn", "4a", 0, 0, 0], ["Br", "4c", 0, 0.9239, 0.25], ["Br", "8f", 0, 0.358, 0.5571]], "relaxed_in": "r²SCAN+rVV10", "starting_structure": "a calculated one from the Open Quantum Materials Database"}, "values": {"filled_shells": {"K 3p": {"electrons_per_atom": 6.0, "centre_eV": -13.28, "lower_mark_eV": -13.3, "upper_mark_eV": -13.2}, "Sn 5s": {"electrons_per_atom": 2.0, "centre_eV": -5.25, "lower_mark_eV": -7.5, "upper_mark_eV": -0.5}, "Sn 5p": {"electrons_per_atom": 1.4, "centre_eV": null, "lower_mark_eV": null, "upper_mark_eV": -2.7}, "Br 4p": {"electrons_per_atom": 5.5, "centre_eV": -2.56, "lower_mark_eV": -4.1, "upper_mark_eV": -1.4}}, "shares_within_0.3_eV_of_the_valence_band_top_percent": {"Br 4p": 66, "Sn 5s": 31, "Sn 5p": 1, "the rest": 2}, "shares_within_0.3_eV_of_the_conduction_band_bottom_percent": {"Sn 5p": 75, "Br 4p": 9, "the rest": 16}, "shares_of_the_highest_filled_state_percent": {"Br 4p": 67, "Sn 5s": 32, "the rest": 1}, "shares_of_the_lowest_empty_state_percent": {"Sn 5p": 71, "Br 4p": 6, "the rest": 23}}, "ground_state": {"method": "r²SCAN+rVV10", "program": "our DFT code", "energy_above_hull_meV_per_atom": 15, "magnetic_order": "none"}, "notes_on_the_results": {"notes": ["Part of Sn 5p lies far down, among the s bands, which pull its lower mark down to −14.6 eV, and can pull its centre too, which comes out at −4.60 eV, so neither is given as a value.", "The highest energy at which K 3p holds most of the states is −13.22 eV, and the next band begins 6.00 eV above that.", "The remaining notes are on the crystal's structure and ground state.", "Another structure of this formula, one from the Materials Project in space group Pnma, lies 11 meV per atom below the crystal."]}, "run_times": {"this_property": ["Our DFT code, r²SCAN+rVV10 single point with density of states (10 atoms, 108 k-points, 980-point k-mesh for the density of states): 13 s on 16 vCPUs (AMD EPYC)."]}}